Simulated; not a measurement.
{"formula": "YPt2B", "space_group": "P6_222", "property": "pair of antisites", "of": {"defect": "B and Pt on each other's sites", "ends_as": "another defect, in which an exchanged atom lies far from the site that it was given", "charge": 0}, "method": {"name": "r²SCAN supercell, relaxed in a fixed cell", "program": "dft", "known_error": "It wasn't checked against measurement; in our tests larger cells changed it by up to 0.52 eV, and may change it by more where the two atoms aren't neighbours or leave their sites."}, "notes": ["Two nearby atoms of unlike elements, from among B, Pt and Y, were exchanged in a supercell of 48 atoms that repeats every 9.6 Å, and all atoms were relaxed in the fixed cell.", "The values leave out spin–orbit coupling."], "values": {"energy_to_exchange_two_nearby_atoms_eV": 3.83}, "structure": {"cell": {"a": 5.322, "c": 7.963}, "sites": [["Y", "3c", 0.5, 0, 0], ["Pt", "6i", 0.1525, 0.305, 0], ["B", "3d", 0.5, 0, 0.5]], "relaxed_in": "r²SCAN", "starting_structure": "a calculated one from the Materials Project"}, "ground_state": {"method": "r²SCAN", "program": "dft", "energy_above_hull_meV_per_atom": 0, "magnetic_order": "none"}, "notes_on_the_results": {"notes": ["The cheapest pair that stays exchanged is B–Pt (4.16 Å), whose exchange takes 3.83 eV.", "The exchanged Pt ends 1.4 Å from the site that it was given, so the energy is that of what the swap turns into, and not of a plain pair of antisites. The distances that shorten by 0.4 Å or more, to under 3.6 Å, are 1 B–Y from 3.20 to 2.46 Å, 1 B–Pt from 2.81 to 2.03 Å, 1 B–Pt from 3.76 to 2.16 Å, 1 Pt–Y from 3.98 to 3.22 Å, 1 Pt–Pt from 3.60 to 2.70 Å, 1 B–B from 2.08 to 1.68 Å and 8 more, which may include new bonds. In all, 1 B and 2 Pt move by 0.9 to 1.8 Å.", "A learned potential (PET-OMat) gave DFT its first guesses, and found no other low minimum by pushing the atoms around this pair, leaving aside any in which it goes back. Also relaxed: Pt–Y (3.01 Å), 1.08 eV higher; Pt–Y (3.10 Å), 1.64 eV higher. Part of that comparison is only on the relaxation's coarser k-points. B–Pt (2.08 Å) and B–Y (2.97 Å) don't count, since on relaxing one of the two atoms goes back to its own site. But the exchange of B–Pt (2.08 Å) then leaves another defect, with an atom of B 2.2 Å from the nearest B site. That takes only about 1.7 eV, on the relaxation's k-points and with no further check, so the crystal may disorder more easily than its swap suggests. Further pairs were relaxed only with that potential, which puts Pt–Y (3.20 Å), B–Pt (4.30 Å) and B–Y (3.98 Å) higher, though it can misrank them."]}, "run_times": {"this_property": ["The learned potential PET-OMat, relaxations of a supercell with an antisite pair, 2 runs (48 atoms): 50 s (5 defect positions) and 54 s (3 defect positions) on 16 vCPUs (AMD EPYC).", "r²SCAN relaxation in a fixed cell, 7 runs (48 atoms, 3×3×3 k-mesh): from 48 s (5 steps) to 4.6 min (29 steps) on 16 vCPUs (AMD EPYC), summing to 13 min.", "r²SCAN single point, 12 runs (48 atoms): from 64 s (3×3×3 k-mesh, spin-polarised) to 3.8 min (192 k-points) on 16 vCPUs (AMD EPYC), summing to 20 min.", "r²SCAN single point, 2 runs (12 atoms): 15 s (108 k-points) and 58 s (768 k-points) on 4 vCPUs (AMD EPYC).", "Together these used 9.2 vCPU-hours.", "Its runs, timed or not, include those on the perfect crystal."]}}